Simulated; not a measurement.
{"formula": "YNiAl", "space_group": "Pnma", "property": "electric field gradients and quadrupole couplings", "method": {"name": "r²SCAN", "program": "our DFT code", "known_error": "In our tests on 74 crystals, 83 quadrupole couplings of various elements lay typically 10% from the measured ones, and within 25% four times in five, though small ones can be far off."}, "notes": ["The gradients are for atoms at rest. Vzz is the tensor's principal value of largest size. A coupling is the size of eQVzz/h, for the isotope's tabulated quadrupole moment Q (Stone, IAEA, INDC(NDS)-0833, 2021).", "The gradient at Ni is less sure than the known error says. In our repeats of gradients over 0.3 × 10²¹ V/m² that passed our other checks, our DFT code's and VASP's sizes differed by over a quarter at 17 of 48 sites of Ni and 12 of 44 of Ir, against 4% of all others."], "caution": "Some of these results are doubtful; see the notes after them.", "structure": {"cell": {"a": 6.704, "b": 4.261, "c": 7.568}, "sites": [["Y", "4c", 0.036, 0.25, 0.1758], ["Ni", "4c", 0.2755, 0.25, 0.8769], ["Al", "4c", 0.1377, 0.25, 0.5602]], "relaxed_in": "r²SCAN", "starting_structure": "a calculated one from the Alexandria database"}, "values": {"sites": {"Y": {"Vzz_1e21_V_per_m2": 5.68, "asymmetry": 0.07}, "Ni": {"Vzz_1e21_V_per_m2": 5.84, "asymmetry": 0.71, "isotope": "61Ni", "quadrupole_coupling_size_MHz": 22.9, "highest_NQR_line_MHz": 12.3}, "Al": {"Vzz_1e21_V_per_m2": -1.2, "asymmetry": 0.39, "Vzz_axis": "at 51° to its shortest bond (to Ni)", "isotope": "27Al", "quadrupole_coupling_size_MHz": 4.26, "highest_NQR_line_MHz": 1.24}}}, "ground_state": {"method": "r²SCAN", "program": "our DFT code", "energy_above_hull_meV_per_atom": 0, "magnetic_order": "none"}, "notes_on_the_results": {"notes": ["By Löwdin's projections, Al's p orbital along the axis of Vzz holds 0.92 electrons, and the two across it 0.81 each on average. These counts move charge from anions to cations, so they compare only between sites with like neighbours, and to about 0.03 electron. In our tests an imbalance of under 0.2 electron followed the gradient poorly.", "At Y and Ni, a coarser mesh of k-points may change the gradient by up to a quarter, or by 0.04 × 10²¹ V/m² where it is small."]}, "run_times": {"this_property": ["Our DFT code, r²SCAN single point with electric field gradients, 2 runs (12 atoms): 11 s (420 k-points) and 12 s (840 k-points) on 16 vCPUs (AMD EPYC).", "Our DFT code, r²SCAN single point (12 atoms, 420 k-points): 11 s on 16 vCPUs (AMD EPYC).", "Together these used 9.1 vCPU-minutes."]}}